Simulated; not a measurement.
{"formula": "CaEuAu2Sb2", "space_group": "P3m1", "property": "band gap", "method": {"name": "HSE06, without phonons or spin–orbit coupling", "program": "dft", "known_error": "In our tests HSE06 closed several narrow gaps, of up to 0.3 eV, and an optical one of 0.75 eV. A zero can also be false where the real crystal has a lower symmetry."}, "notes": ["The run keeps the crystal's symmetry, so it could miss a gap that needs orbitals or charges to order.", "The remaining notes are on the crystal's structure and ground state.", "r²SCAN can make the volume of a compound of divalent Eu 5% too small."], "caution": "The crystal's structure or ground state is in some doubt; see the notes after the results.", "structure": {"cell": {"a": 4.658, "c": 8.095}, "sites": [["Ca", "1a", 0, 0, 0], ["Eu", "1a", 0, 0, 0.4981], ["Au", "1b", "1/3", "2/3", 0.2084], ["Au", "1c", "2/3", "1/3", 0.7311], ["Sb", "1b", "1/3", "2/3", 0.7696], ["Sb", "1c", "2/3", "1/3", 0.2614]], "relaxed_in": "r²SCAN+rVV10", "starting_structure": "a calculated one from the Open Quantum Materials Database"}, "values": {"band_gap_eV": 0.0}, "ground_state": {"method": "r²SCAN+rVV10", "program": "dft", "energy_above_hull_meV_per_atom": 1, "band_gap_eV": 0.0, "band_gap_with_spin_orbit_eV": 0.0, "magnetic_order": "ferromagnetic", "kind_of_order_is_decided_in_this_method": false}, "notes_on_the_results": {"notes": ["The valence and conduction bands overlap, by at least 0.38 eV.", "Neither spin has a gap at the Fermi level in HSE06.", "The remaining notes are on the crystal's structure and ground state.", "The magnetic order is undecided, since the lowest states are too close to rank with confidence.", "r²SCAN puts europium's filled 4f states too high, which often closes a gap, and then makes its magnetic order unreliable. In that functional the crystal's electrons nearly fill whole bands, so the real one may well be a semiconductor.", "r²SCAN+rVV10 can choose the wrong magnetic order in a metal."]}, "run_times": {"this_property": ["HSE06 single point with band energies, 2 runs (6 atoms, 144 k-points, bands at 5 k-points, spin-polarised): 84 to 89 s each on 16 vCPUs (Intel Xeon).", "PBEsol+U single point, 2 runs (6 atoms, 36 k-points, spin-polarised): 8 s each on 4 vCPUs (Intel Xeon).", "PBEsol+U search for the lowest filling of the orbitals (6 atoms, 36 k-points, spin-polarised, light settings): 19 s on 4 vCPUs (Intel Xeon).", "Together these used 48 vCPU-minutes."]}}